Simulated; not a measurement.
{"formula": "C18H22N4O4", "space_group": "P-1", "property": "Bader charges", "method": {"name": "r²SCAN+rVV10, with Bader's analysis of the density", "program": "our DFT code", "known_error": "In our tests on over 100 crystals, our DFT code's and VASP's mean charges of an element differed by 0.01 e in the median, and by about 0.3 e at most, in perchlorates, where our DFT code's match a calculation with all the electrons."}, "notes": ["Sites are numbered by element in the order of the structure's list, and are given only where an element's atoms differ by 0.05 e or more.", "A Bader charge is not an oxidation state: in a salt it's usually smaller, and in an alloy it also counts how the atoms share the space.", "Our own script averages the atoms' charges, and gives any maximum of the density on a bond between two like atoms of a non-metal or metalloid to those atoms."], "caution": "The crystal's structure or ground state is in some doubt; see the notes after the results.", "values": {"mean_charges_e": {"C": 0.35, "H": 0.11, "O": -1.25, "N": -0.9}, "charges_of_unlike_sites_e": {"C1": 0.02, "C2": 0.53, "C3": -0.01, "C4": 0.56, "C5": 0.04, "C6": 0.0, "C7": 0.35, "C8": -0.01, "C9": 1.66, "H1": -0.02, "H2": 0.11, "H3": 0.01, "H4": 0.13, "H5": 0.07, "H6": 0.12, "H7": 0.02, "H8": 0.0, "H9": 0.63, "H10": -0.01, "H11": 0.1, "N1": -1.33, "N2": -0.48}, "mean_basin_volumes_Å3": {"C": 8.8, "H": 5.8, "O": 17.8, "N": 13.9}}, "structure": {"cell": {"a": 5.77, "b": 8.569, "c": 8.839, "alpha": 75.34, "beta": 87.23, "gamma": 78.41}, "sites": [["C", "2i", 0.0157, 0.4474, 0.4412], ["C", "2i", 0.0771, 0.2004, 0.9547], ["C", "2i", 0.1062, 0.6922, -0.0025], ["C", "2i", 0.1484, 0.8272, 0.2425], ["C", "2i", 0.2576, 0.3341, 0.4519], ["C", "2i", 0.2872, 0.2365, 0.329], ["C", "2i", 0.3202, 0.652, 0.0786], ["C", "2i", 0.3435, 0.7226, 0.2011], ["C", "2i", 0.4715, 0.8686, 0.6769], ["H", "2i", 0.0106, 0.4724, 0.6775], ["H", "2i", 0.0885, 0.6426, 0.8987], ["H", "2i", 0.1226, 0.6265, 0.5422], ["H", "2i", 0.1569, 0.882, 0.3397], ["H", "2i", 0.1567, 0.1567, 0.3458], ["H", "2i", 0.2464, 0.1624, 0.015], ["H", "2i", 0.2529, 0.3192, 0.2121], ["H", "2i", 0.2809, 0.2484, 0.5676], ["H", "2i", 0.2905, 1.0149, 0.7968], ["H", "2i", 0.3976, 0.4061, 0.4391], ["H", "2i", 0.5096, 0.6943, 0.2634], ["O", "2i", 0.307, 0.8816, 0.59], ["O", "2i", 0.4569, 0.9446, 0.7914], ["N", "2i", 0.0573, 0.1355, 0.8339], ["N", "2i", 0.4779, 0.4548, 0.959]], "relaxed_in": "r²SCAN+rVV10", "starting_structure": "a measured one from the Crystallography Open Database"}, "ground_state": {"method": "r²SCAN+rVV10", "program": "our DFT code", "energy_above_hull_meV_per_atom": 196, "magnetic_order": "none"}, "notes_on_the_results": {"notes": ["The remaining notes are on the crystal's structure and ground state.", "In our tests on crystals of molecules, so narrow a gap in r²SCAN+rVV10 was typically 25 to 40% narrower than HSE06's, which may itself be too narrow."]}, "run_times": {"this_property": ["Our DFT code, r²SCAN+rVV10 single point with Bader charges (48 atoms, 112 k-points): 28 s on 16 vCPUs (AMD EPYC)."]}}